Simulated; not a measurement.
{"material": "amorphous Hf₀.₈Mg₀.₂O₁.₁N₀.₄₇ on Si", "family": "amorphous insulators on silicon, germanium and other cubic channels", "design": {"channel": "Si", "host": "Hf", "guest": "Mg", "share": 0.2, "nitrogen": 0.3}, "what": "one periodic stack of amorphous Hf₀.₈Mg₀.₂O₁.₁N₀.₄₇ and Si(001), with two interfaces", "formula": "Hf37Mg9N26O60Si88", "method": "A stack is periodic, with two abrupt interfaces on Si(001), and has no native oxide, interlayer, hydrogen or fixed charge. The insulator has just enough extra anions to take the electrons of the faces' cut bonds. The insulator was melted and quenched between the faces by the learned potential PET-MAD, with every mass set to 25 u, under restraints that keep the channel whole, its back bonds free of anions, the anions apart and the film unpolarised. Then r²SCAN relaxed it for up to about eight steps at one k-point, with the channel's inner planes held, and lined up the two sides by the potentials at their atoms. The insulator's edges are medians over 6 cells of the glass alone, which PET-MAD quenched and r²SCAN relaxed. They are from PBE0 with 1/ε∞ of exact exchange, in one snapshot of PET-MAD's zero-point and 300 K vibrations. The channel's edges are HSE06's at r²SCAN's lattice, with the valence edge raised as spin–orbit coupling raises r²SCAN's. The code is our DFT code, but for the channel's lattice and spin–orbit shift and the glass's ε∞, which are VASP's.", "check_against_measurements": {"summary": "This method failed its check, against internal photoemission from one group on 12 channels and photoemission from seven groups on silicon. Between channels, a change in the insulator's conduction edge over the channel's valence edge was 0.68 eV off (root mean square), where 0.5 was allowed and predicting no change gives 0.70. A change of insulator was 0.69 eV off for electrons, against 0.64, and 0.87 for holes, against 0.92. Without silica, both were about twice as far off as predicting no change. Against internal photoemission, the conduction edges of insulators other than silica lay 0.5 eV too low on silicon, on average, and 0.5 eV too high on germanium. Barriers for holes were 0.7 eV too high on average, and Al₂O₃'s and HfO₂'s on silicon 0.9 to 2.3 eV too high. Nine of the alloy channels weren't compared, SiGe among them. The channel's gap, which the barrier for electrons subtracts, is unchecked, as are the density, the permittivity and the bonds.", "properties": {}}, "caveats": ["The potential feels no long-range field, and it sets where the ions near the interface end up, and so the interface's dipole. Melting eight pairs again in r²SCAN moved their mean barriers by up to 0.7 eV, and the standard errors leave that out.", "A stack has a gap if r²SCAN gives it over 0.3 eV at its one k-point. The others are averaged in, and the mean is unsound if they are the majority.", "By our own rule, a cell is partly crystallised if its cations' strongest Bragg peak is over half a perfect crystal's. Glassy ones have 0.15 to 0.4 of it, and some lie between.", "The hybrid's gaps of these glasses can miss those of real films by about 2 eV either way. Silica's is 9.9 eV against a measured 8.9 (Afanas'ev and Stesmans, 2000)."], "against_photoemission": "This very pair wasn't compared. In the check's HfO₂ on Si, the insulator's conduction edge over the channel's valence edge is 0.65 eV below the median of 3 series of measurements (whose values span 0.1 eV), and the barrier for holes is 1.12 eV above the median of 6 series of measurements (whose values span 0.6 eV). In the check's Hf₀.₉Si₀.₁O₂ on Si, the insulator's conduction edge over the channel's valence edge is 0.25 eV below one group's measured value, and the barrier for holes is 0.63 eV above one group's measured value. Nitrogen moves the valence edge, and this design may miss by another amount.", "this_stack": {"electron_barrier_ev": 1.268, "hole_barrier_ev": 2.102, "r2scan_gap_at_one_k_point_ev": 1.259}, "mean_of_all_stacks": {"electron_barrier_ev": 1.216, "hole_barrier_ev": 2.153, "percent_with_a_gap": 80.0}, "partly_crystallised": false, "strongest_bragg_peak_of_the_cations": 0.324, "mean_atom_of_the_channel_faces": {"bonds_to_insulator_anions": 2.0, "bonds_to_insulator_cations": 0.062, "bonds_along_the_face": 0.0, "share_with_under_four_bonds": 0.0}, "largest_force_left_ev_angstrom": 0.071, "quench_ps": 13.8, "structure_from_learned_potential": {"lattice_angstrom": [[10.88, 0.0, 0.0], [0.0, 10.88, 0.0], [0.0, 0.0, 30.164]], "sites_fractional": [["Si", 0.9818, 0.9794, 0.4528], ["Si", 0.2773, 0.2748, 0.4501], ["Si", 0.0211, 0.518, 0.4547], ["Si", 0.234, 0.7242, 0.4527], ["Si", 0.5363, 0.0271, 0.4505], ["Si", 0.7416, 0.2347, 0.448], ["Si", 0.4842, 0.4831, 0.4483], ["Si", 0.771, 0.7743, 0.4607], ["Si", 0.1258, 0.376, 0.4079], ["Si", 0.3813, 0.126, 0.4075], ["Si", 0.1242, 0.8692, 0.4087], ["Si", 0.3717, 0.6213, 0.4048], ["Si", 0.6256, 0.3733, 0.4049], ["Si", 0.8789, 0.1196, 0.4053], ["Si", 0.6321, 0.8731, 0.4087], ["Si", 0.8731, 0.6269, 0.4123], ["Si", 0.0012, 0.2505, 0.3619], ["Si", 0.2503, 0.9984, 0.3634], ["Si", 0.9976, 0.7483, 0.3626], ["Si", 0.248, 0.4984, 0.3601], ["Si", 0.5004, 0.2499, 0.3599], ["Si", 0.7511, 0.9976, 0.3606], ["Si", 0.5008, 0.7511, 0.3626], ["Si", 0.7524, 0.5027, 0.3629], ["Si", 0.125, 0.125, 0.3156], ["Si", 0.375, 0.375, 0.3156], ["Si", 0.125, 0.625, 0.3156], ["Si", 0.375, 0.875, 0.3156], ["Si", 0.625, 0.125, 0.3156], ["Si", 0.875, 0.375, 0.3156], ["Si", 0.625, 0.625, 0.3156], ["Si", 0.875, 0.875, 0.3156], ["Si", 0.0, 0.0, 0.2705], ["Si", 0.25, 0.25, 0.2705], ["Si", 0.0, 0.5, 0.2705], ["Si", 0.25, 0.75, 0.2705], ["Si", 0.5, 0.0, 0.2705], ["Si", 0.75, 0.25, 0.2705], ["Si", 0.5, 0.5, 0.2705], ["Si", 0.75, 0.75, 0.2705], ["Si", 0.125, 0.375, 0.2254], ["Si", 0.375, 0.125, 0.2254], ["Si", 0.125, 0.875, 0.2254], ["Si", 0.375, 0.625, 0.2254], ["Si", 0.625, 0.375, 0.2254], ["Si", 0.875, 0.125, 0.2254], ["Si", 0.625, 0.875, 0.2254], ["Si", 0.875, 0.625, 0.2254], ["Si", 0.0, 0.25, 0.1803], ["Si", 0.25, 0.0, 0.1803], ["Si", 0.0, 0.75, 0.1803], ["Si", 0.25, 0.5, 0.1803], ["Si", 0.5, 0.25, 0.1803], ["Si", 0.75, 0.0, 0.1803], ["Si", 0.5, 0.75, 0.1803], ["Si", 0.75, 0.5, 0.1803], ["Si", 0.125, 0.125, 0.1353], ["Si", 0.375, 0.375, 0.1353], ["Si", 0.125, 0.625, 0.1353], ["Si", 0.375, 0.875, 0.1353], ["Si", 0.625, 0.125, 0.1353], ["Si", 0.875, 0.375, 0.1353], ["Si", 0.625, 0.625, 0.1353], ["Si", 0.875, 0.875, 0.1353], ["Si", 0.0081, 0.9947, 0.0906], ["Si", 0.249, 0.2506, 0.0872], ["Si", 0.9965, 0.5045, 0.0907], ["Si", 0.2519, 0.7493, 0.0879], ["Si", 0.499, 0.0031, 0.0877], ["Si", 0.744, 0.2556, 0.0917], ["Si", 0.4961, 0.5039, 0.088], ["Si", 0.7547, 0.7456, 0.0886], ["Si", 0.1167, 0.3812, 0.0456], ["Si", 0.3747, 0.1306, 0.0388], ["Si", 0.1321, 0.8761, 0.0401], ["Si", 0.3752, 0.6278, 0.0392], ["Si", 0.6189, 0.3767, 0.0436], ["Si", 0.8792, 0.1283, 0.0537], ["Si", 0.6355, 0.8765, 0.0453], ["Si", 0.8766, 0.62, 0.0403], ["Si", 0.9709, 0.2656, 0.0047], ["Si", 0.2842, 0.9806, 0.9917], ["Si", 0.0209, 0.7297, 0.9953], ["Si", 0.2234, 0.5132, 0.997], ["Si", 0.5275, 0.232, 0.9938], ["Si", 0.7504, 0.0249, 0.0058], ["Si", 0.4962, 0.7782, 0.9989], ["Si", 0.7654, 0.4699, 0.9971], ["O", 0.1471, 0.7898, 0.6714], ["O", 0.5982, 0.7931, 0.7701], ["O", 0.5754, 0.3086, 0.7373], ["Hf", 0.4071, 0.0998, 0.596], ["O", 0.5466, 0.7758, 0.861], ["Hf", 0.724, 0.1631, 0.9284], ["N", 0.318, 0.8661, 0.7536], ["O", 0.2826, 0.1398, 0.8061], ["Mg", 0.4648, 0.056, 0.6873], ["O", 0.0481, 0.4256, 0.8052], ["Hf", 0.5118, 0.842, 0.6311], ["O", 0.4089, 0.5849, 0.7405], ["N", 0.7306, 0.4786, 0.5711], ["O", 0.6263, 0.0433, 0.8936], ["N", 0.7938, 0.6597, 0.867], ["O", 0.5563, 0.553, 0.4887], ["O", 0.8776, 0.8787, 0.47], ["Mg", 0.4057, 0.3986, 0.9099], ["N", 0.7453, 0.2266, 0.5847], ["Hf", 0.8026, 0.5543, 0.6346], ["Hf", 0.2963, 0.714, 0.7144], ["Mg", 0.5714, 0.4926, 0.726], ["Hf", 0.9394, 0.9628, 0.7802], ["Hf", 0.3572, 0.341, 0.538], ["O", 0.5391, 0.9679, 0.5817], ["O", 0.0695, 0.69, 0.8561], ["O", 0.3488, 0.1465, 0.7241], ["O", 0.855, 0.1705, 0.6706], ["Hf", 0.2109, 0.0314, 0.753], ["Hf", 0.1918, 0.0515, 0.8635], ["O", 0.1559, 0.2162, 0.6648], ["Mg", 0.9113, 0.8152, 0.8824], ["O", 0.2736, 0.9841, 0.5578], ["O", 0.034, 0.3995, 0.6799], ["N", 0.6001, 0.928, 0.6798], ["Hf", 0.9751, 0.5105, 0.7345], ["O", 0.2139, 0.0102, 0.9439], ["N", 0.5213, 0.261, 0.9373], ["O", 0.2823, 0.4441, 0.6463], ["O", 0.706, 0.7083, 0.6063], ["O", 0.069, 0.217, 0.8554], ["Hf", 0.6971, 0.0854, 0.8296], ["N", 0.5514, 0.2187, 0.8368], ["N", 0.1212, 0.9408, 0.8091], ["O", 0.0338, 0.4583, 0.8973], ["N", 0.8265, 0.0193, 0.9549], ["O", 0.267, 0.4866, 0.8544], ["Hf", 0.6069, 0.3345, 0.6093], ["Hf", 0.9251, 0.2628, 0.8051], ["O", 0.4713, 0.7139, 0.5725], ["O", 0.3021, 0.7723, 0.4951], ["Mg", 0.3313, 0.2777, 0.6764], ["O", 0.9798, 0.4785, 0.506], ["N", 0.8276, 0.1111, 0.7778], ["Hf", 0.4587, 0.8738, 0.8055], ["N", 0.0027, 0.2375, 0.578], ["O", 0.2219, 0.4705, 0.5626], ["O", 0.808, 0.8993, 0.8304], ["Hf", 0.1314, 0.113, 0.5472], ["O", 0.8849, 0.6014, 0.7836], ["O", 0.2605, 0.2294, 0.584], ["Hf", 0.457, 0.1475, 0.8857], ["Hf", 0.1967, 0.8817, 0.6147], ["N", 0.5573, 0.029, 0.7795], ["Hf", 0.1732, 0.7582, 0.8059], ["N", 0.3802, 0.3825, 0.4715], ["N", 0.4048, 0.8911, 0.9761], ["O", 0.0417, 0.0431, 0.4961], ["O", 0.2888, 0.7237, 0.9099], ["O", 0.0263, 0.9769, 0.8891], ["O", 0.6121, 0.5613, 0.79], ["Hf", 0.9594, 0.8157, 0.6883], ["O", 0.1212, 0.623, 0.9766], ["O", 0.5061, 0.9744, 0.4985], ["O", 0.2298, 0.2269, 0.5], ["Hf", 0.3443, 0.5812, 0.6057], ["Mg", 0.4053, 0.8652, 0.5318], ["Hf", 0.4227, 0.8359, 0.909], ["Hf", 0.206, 0.3207, 0.8196], ["O", 0.8562, 0.3514, 0.9824], ["N", 0.2532, 0.4451, 0.947], ["O", 0.878, 0.8909, 0.6352], ["N", 0.0404, 0.1942, 0.961], ["O", 0.3659, 0.3746, 0.7884], ["N", 0.0442, 0.006, 0.7209], ["Mg", 0.6392, 0.0852, 0.5389], ["Hf", 0.6405, 0.6231, 0.902], ["O", 0.21, 0.7039, 0.5862], ["N", 0.8832, 0.3465, 0.7449], ["N", 0.8459, 0.8385, 0.7431], ["N", 0.3557, 0.9508, 0.6409], ["O", 0.7102, 0.5228, 0.9512], ["Mg", 0.7364, 0.2927, 0.7068], ["Hf", 0.8602, 0.3528, 0.5497], ["O", 0.4936, 0.2192, 0.5497], ["O", 0.1261, 0.6229, 0.4752], ["O", 0.5106, 0.516, 0.875], ["O", 0.3453, 0.7073, 0.8188], ["Hf", 0.7439, 0.7016, 0.8026], ["N", 0.4842, 0.2102, 0.6428], ["Hf", 0.1197, 0.357, 0.6214], ["O", 0.4728, 0.4647, 0.5759], ["Hf", 0.8258, 0.8269, 0.5746], ["O", 0.982, 0.4925, 0.5951], ["N", 0.6495, 0.1359, 0.9916], ["O", 0.7987, 0.9978, 0.5583], ["Hf", 0.0069, 0.2113, 0.7069], ["O", 0.728, 0.7398, 0.5137], ["O", 0.3985, 0.6932, 0.6563], ["Hf", 0.0784, 0.5976, 0.5494], ["Hf", 0.6788, 0.9321, 0.7379], ["Mg", 0.9488, 0.55, 0.8454], ["O", 0.0635, 0.0035, 0.5983], ["O", 0.978, 0.8017, 0.9502], ["Hf", 0.0139, 0.0016, 0.952], ["O", 0.8088, 0.2948, 0.4903], ["N", 0.2829, 0.2379, 0.8852], ["O", 0.5547, 0.7312, 0.9497], ["O", 0.0911, 0.2142, 0.7687], ["Hf", 0.6147, 0.6081, 0.5468], ["Hf", 0.4345, 0.542, 0.8113], ["Hf", 0.1777, 0.5835, 0.9024], ["O", 0.1415, 0.6573, 0.7508], ["N", 0.9092, 0.631, 0.6843], ["Hf", 0.4694, 0.2117, 0.7768], ["O", 0.8056, 0.2128, 0.8631], ["Hf", 0.1269, 0.3072, 0.918], ["Hf", 0.8802, 0.1076, 0.6079], ["N", 0.3719, 0.9702, 0.8641], ["O", 0.9746, 0.743, 0.5565], ["O", 0.6441, 0.13, 0.4686], ["N", 0.6771, 0.4412, 0.6635]]}, "structure_after_r2scan": {"lattice_angstrom": [[10.88, 0.0, 0.0], [0.0, 10.88, 0.0], [0.0, 0.0, 30.164]], "sites_fractional": [["Si", 0.9792, 0.9794, 0.4521], ["Si", 0.2749, 0.2752, 0.4499], ["Si", 0.0183, 0.5184, 0.4543], ["Si", 0.2311, 0.7239, 0.4524], ["Si", 0.5339, 0.0279, 0.4501], ["Si", 0.7394, 0.2346, 0.447], ["Si", 0.4815, 0.4818, 0.4482], ["Si", 0.7686, 0.7756, 0.4599], ["Si", 0.1234, 0.3757, 0.4079], ["Si", 0.3786, 0.1261, 0.4075], ["Si", 0.1228, 0.8698, 0.4088], ["Si", 0.3698, 0.621, 0.4052], ["Si", 0.6236, 0.3736, 0.4048], ["Si", 0.8773, 0.12, 0.4051], ["Si", 0.6292, 0.8735, 0.4085], ["Si", 0.8704, 0.6267, 0.4122], ["Si", 0.0002, 0.2498, 0.3614], ["Si", 0.2495, 0.9979, 0.3629], ["Si", 0.9968, 0.7481, 0.3624], ["Si", 0.2472, 0.4978, 0.36], ["Si", 0.4993, 0.2493, 0.3598], ["Si", 0.7502, 0.997, 0.3604], ["Si", 0.4993, 0.7501, 0.3623], ["Si", 0.7511, 0.5018, 0.3624], ["Si", 0.125, 0.125, 0.3156], ["Si", 0.375, 0.375, 0.3156], ["Si", 0.125, 0.625, 0.3156], ["Si", 0.375, 0.875, 0.3156], ["Si", 0.625, 0.125, 0.3156], ["Si", 0.875, 0.375, 0.3156], ["Si", 0.625, 0.625, 0.3156], ["Si", 0.875, 0.875, 0.3156], ["Si", 0.0, 0.0, 0.2705], ["Si", 0.25, 0.25, 0.2705], ["Si", 0.0, 0.5, 0.2705], ["Si", 0.25, 0.75, 0.2705], ["Si", 0.5, 0.0, 0.2705], ["Si", 0.75, 0.25, 0.2705], ["Si", 0.5, 0.5, 0.2705], ["Si", 0.75, 0.75, 0.2705], ["Si", 0.125, 0.375, 0.2254], ["Si", 0.375, 0.125, 0.2254], ["Si", 0.125, 0.875, 0.2254], ["Si", 0.375, 0.625, 0.2254], ["Si", 0.625, 0.375, 0.2254], ["Si", 0.875, 0.125, 0.2254], ["Si", 0.625, 0.875, 0.2254], ["Si", 0.875, 0.625, 0.2254], ["Si", 0.0, 0.25, 0.1803], ["Si", 0.25, 0.0, 0.1803], ["Si", 0.0, 0.75, 0.1803], ["Si", 0.25, 0.5, 0.1803], ["Si", 0.5, 0.25, 0.1803], ["Si", 0.75, 0.0, 0.1803], ["Si", 0.5, 0.75, 0.1803], ["Si", 0.75, 0.5, 0.1803], ["Si", 0.125, 0.125, 0.1353], ["Si", 0.375, 0.375, 0.1353], ["Si", 0.125, 0.625, 0.1353], ["Si", 0.375, 0.875, 0.1353], ["Si", 0.625, 0.125, 0.1353], ["Si", 0.875, 0.375, 0.1353], ["Si", 0.625, 0.625, 0.1353], ["Si", 0.875, 0.875, 0.1353], ["Si", 0.0074, 0.9955, 0.0909], ["Si", 0.2487, 0.2503, 0.0876], ["Si", 0.9964, 0.5038, 0.0906], ["Si", 0.252, 0.7487, 0.0882], ["Si", 0.4989, 0.0026, 0.0879], ["Si", 0.7436, 0.2554, 0.092], ["Si", 0.4963, 0.5038, 0.0885], ["Si", 0.7537, 0.7457, 0.0889], ["Si", 0.1156, 0.379, 0.0454], ["Si", 0.3736, 0.1297, 0.0391], ["Si", 0.1298, 0.8761, 0.0407], ["Si", 0.3744, 0.6262, 0.0396], ["Si", 0.6173, 0.3759, 0.044], ["Si", 0.8777, 0.1271, 0.0538], ["Si", 0.6344, 0.8753, 0.0452], ["Si", 0.8742, 0.6194, 0.0406], ["Si", 0.968, 0.2648, 0.0045], ["Si", 0.28, 0.9807, 0.9926], ["Si", 0.0191, 0.729, 0.9968], ["Si", 0.2213, 0.5136, 0.9977], ["Si", 0.528, 0.2304, 0.9946], ["Si", 0.7494, 0.024, 0.0055], ["Si", 0.4925, 0.7779, 0.9996], ["Si", 0.7623, 0.4698, 0.9976], ["O", 0.1408, 0.7917, 0.6707], ["O", 0.5929, 0.7918, 0.7706], ["O", 0.5713, 0.306, 0.7378], ["Hf", 0.4026, 0.0992, 0.5951], ["O", 0.5401, 0.7749, 0.862], ["Hf", 0.7224, 0.1643, 0.9286], ["N", 0.3107, 0.862, 0.7542], ["O", 0.2757, 0.1393, 0.8057], ["Mg", 0.4606, 0.056, 0.6863], ["O", 0.0407, 0.4221, 0.8071], ["Hf", 0.5048, 0.8411, 0.6305], ["O", 0.4019, 0.5845, 0.7407], ["N", 0.7258, 0.4776, 0.5709], ["O", 0.6242, 0.0446, 0.8936], ["N", 0.7882, 0.6574, 0.8675], ["O", 0.5527, 0.5523, 0.4885], ["O", 0.8754, 0.8792, 0.47], ["Mg", 0.4039, 0.3972, 0.9115], ["N", 0.7412, 0.2261, 0.5839], ["Hf", 0.7978, 0.5541, 0.6336], ["Hf", 0.2895, 0.7121, 0.7141], ["Mg", 0.5664, 0.4899, 0.7266], ["Hf", 0.9339, 0.963, 0.7802], ["Hf", 0.3531, 0.3418, 0.538], ["O", 0.5352, 0.9678, 0.5818], ["O", 0.0636, 0.6898, 0.8559], ["O", 0.3447, 0.1442, 0.7238], ["O", 0.8507, 0.1698, 0.6704], ["Hf", 0.2054, 0.0299, 0.7525], ["Hf", 0.1855, 0.05, 0.8628], ["O", 0.1519, 0.2184, 0.6653], ["Mg", 0.908, 0.8127, 0.8826], ["O", 0.2686, 0.9848, 0.5572], ["O", 0.0291, 0.4017, 0.6798], ["N", 0.5937, 0.924, 0.6797], ["Hf", 0.9686, 0.5129, 0.7338], ["O", 0.2116, 0.0131, 0.9446], ["N", 0.5206, 0.2603, 0.9381], ["O", 0.2785, 0.4447, 0.6459], ["O", 0.7011, 0.7076, 0.6055], ["O", 0.0661, 0.2154, 0.8567], ["Hf", 0.691, 0.0857, 0.8299], ["N", 0.5458, 0.2168, 0.8369], ["N", 0.1169, 0.939, 0.8089], ["O", 0.0296, 0.4588, 0.8988], ["N", 0.8249, 0.0203, 0.9547], ["O", 0.2601, 0.4889, 0.8537], ["Hf", 0.6024, 0.3332, 0.6086], ["Hf", 0.9202, 0.2632, 0.8056], ["O", 0.4663, 0.7134, 0.5722], ["O", 0.298, 0.7709, 0.4954], ["Mg", 0.3272, 0.2779, 0.6761], ["O", 0.9761, 0.4782, 0.5055], ["N", 0.8231, 0.1113, 0.7789], ["Hf", 0.4538, 0.8718, 0.806], ["N", 0.9982, 0.2382, 0.5782], ["O", 0.2178, 0.4716, 0.5623], ["O", 0.8046, 0.8968, 0.8304], ["Hf", 0.127, 0.1148, 0.5464], ["O", 0.8796, 0.6008, 0.7839], ["O", 0.2562, 0.2299, 0.5835], ["Hf", 0.4527, 0.1481, 0.8867], ["Hf", 0.1902, 0.8817, 0.6135], ["N", 0.5527, 0.0274, 0.7797], ["Hf", 0.1689, 0.7561, 0.8057], ["N", 0.3772, 0.3816, 0.4714], ["N", 0.399, 0.889, 0.9776], ["O", 0.0378, 0.0438, 0.4957], ["O", 0.2786, 0.7282, 0.9098], ["O", 0.0242, 0.9727, 0.8895], ["O", 0.6066, 0.5601, 0.7906], ["Hf", 0.9531, 0.8169, 0.6877], ["O", 0.1204, 0.6236, 0.9782], ["O", 0.5026, 0.9763, 0.4984], ["O", 0.2263, 0.2271, 0.4997], ["Hf", 0.3397, 0.5824, 0.6048], ["Mg", 0.4014, 0.8664, 0.531], ["Hf", 0.4157, 0.836, 0.91], ["Hf", 0.202, 0.32, 0.8206], ["O", 0.8536, 0.3518, 0.9829], ["N", 0.2504, 0.4466, 0.9472], ["O", 0.8719, 0.8916, 0.6346], ["N", 0.0357, 0.1924, 0.9608], ["O", 0.3611, 0.3732, 0.7886], ["N", 0.0384, 0.0045, 0.7209], ["Mg", 0.6354, 0.0859, 0.5386], ["Hf", 0.634, 0.6232, 0.9024], ["O", 0.2046, 0.7042, 0.586], ["N", 0.8788, 0.3469, 0.7446], ["N", 0.8403, 0.8383, 0.7433], ["N", 0.3496, 0.9507, 0.6403], ["O", 0.7041, 0.5225, 0.9519], ["Mg", 0.7322, 0.2936, 0.7064], ["Hf", 0.8556, 0.3523, 0.549], ["O", 0.4901, 0.2196, 0.5498], ["O", 0.1217, 0.624, 0.4745], ["O", 0.5051, 0.5145, 0.8755], ["O", 0.341, 0.7058, 0.8194], ["Hf", 0.7395, 0.7011, 0.8031], ["N", 0.4796, 0.2095, 0.6423], ["Hf", 0.1146, 0.3575, 0.6212], ["O", 0.4688, 0.4644, 0.5755], ["Hf", 0.8197, 0.8267, 0.5737], ["O", 0.9769, 0.4927, 0.595], ["N", 0.6486, 0.1344, 0.9922], ["O", 0.7941, 0.9978, 0.5577], ["Hf", 0.0014, 0.2132, 0.7071], ["O", 0.7238, 0.7401, 0.5126], ["O", 0.3929, 0.6926, 0.656], ["Hf", 0.0734, 0.5973, 0.5491], ["Hf", 0.6721, 0.9294, 0.7376], ["Mg", 0.9434, 0.5481, 0.8463], ["O", 0.0584, 0.005, 0.5978], ["O", 0.9749, 0.7992, 0.9514], ["Hf", 0.0122, 0.9968, 0.9524], ["O", 0.8052, 0.2952, 0.4897], ["N", 0.2806, 0.2415, 0.885], ["O", 0.5493, 0.7311, 0.9503], ["O", 0.0837, 0.211, 0.769], ["Hf", 0.6108, 0.6075, 0.5463], ["Hf", 0.4286, 0.5404, 0.8118], ["Hf", 0.1732, 0.5834, 0.9025], ["O", 0.1342, 0.6552, 0.7508], ["N", 0.901, 0.6327, 0.6842], ["Hf", 0.4627, 0.2102, 0.7768], ["O", 0.8012, 0.2154, 0.8629], ["Hf", 0.1237, 0.3076, 0.9191], ["Hf", 0.8756, 0.1066, 0.6075], ["N", 0.3679, 0.9711, 0.8646], ["O", 0.9698, 0.7418, 0.5577], ["O", 0.6415, 0.1305, 0.4677], ["N", 0.6734, 0.44, 0.6631]]}, "definitions": "The barrier for holes is the channel's valence edge less the insulator's, and that for electrons is the insulator's conduction edge less the channel's. By our own rule, the glass's valence edge passes over one filled level for every 20 anions, which in oxides usually puts it 0.2 to 0.7 eV under the highest, and with nitrogen can put it further. Its conduction edge passes over up to as many empty levels that are spread over fewer than ten atoms.", "run_times": ["r²SCAN and HSE06 on the channel's crystal in our DFT code (8 atoms): 26 s on 16 vCPUs (Intel Xeon).", "melt, quench and vibrations of the glass with PET-MAD, 6 runs (103 atoms): 2,665 to 5,043 s each on 4 vCPUs (AMD EPYC).", "r²SCAN relaxation of the glass in our DFT code, 6 runs (103 atoms): 160 to 564 s each on 16 vCPUs (AMD EPYC, Intel Xeon).", "levels of the glass in our DFT code, once with HSE06 and twice with dielectric-dependent PBE0, 6 runs (103 atoms): 505 to 885 s each on 16 vCPUs (AMD EPYC, Intel Xeon).", "melt and quench of the insulator on the channel with PET-MAD, 10 runs (220 atoms): 639 to 3,434 s each on 16 vCPUs (AMD EPYC, Intel Xeon).", "r²SCAN relaxation of the stack in our DFT code, 10 runs (220 atoms): 149 to 372 s each on 16 vCPUs (AMD EPYC, Intel Xeon)."]}